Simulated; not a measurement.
{"formula": "Sr2CoFeO6", "space_group": "I4/mmm", "property": "relaxed structure and formation energy", "method": {"name": "r²SCAN+U (U = 2.3 eV on Co and 2.5 eV on Fe)", "program": "dft", "known_error": "On oxides and halides with a U in our tests, it missed measured formation enthalpies by 0.03 eV per atom and volumes by 1% on average. Its competing phases and elements may have used any of our builds. Put on one zero, their energies agreed within 0.13 meV per atom in nine of ten, but about one magnetic run in fifty ended in another state."}, "notes": ["A learned potential took the relaxation's first steps, and DFT finished it. No distortion of lower symmetry was looked for, except any that an order of spins or orbitals brings, so the crystal may be unstable against one.", "The hull is built from a list of measured and predicted phases of these elements, in the same method. Most of those were relaxed by a learned potential and then loosely by DFT, which in a few left the potential's cell as it was.", "The energies of the metals with a U, and of O₂, F₂ and Cl₂, each have a shift that is fitted to measured formation enthalpies.", "The states at the Fermi level are averaged over about 0.1 eV.", "A label such as O1 counts that element's sites, in the structure's order.", "The formation energy is relative to fcc Sr (ferromagnetic in r²SCAN, unlike the real metal; the moments lower that metal by about 8 meV per Sr atom), Co's fitted energy, Fe's fitted energy and O₂'s fitted energy.", "The relaxed crystal is itself among the listed phases, one from the Materials Project.", "r²SCAN+U can choose the wrong magnetic order, or give one to a crystal that really has none.", "With a U, an order of the d orbitals can distort a crystal far more than it really does."], "caution": "Some of these results are doubtful; see the notes after them.", "structure": {"cell": {"a": 5.492, "c": 7.559}, "sites": [["Sr", "4d", 0, 0.5, 0.25], ["Co", "2a", 0, 0, 0], ["Fe", "2b", 0, 0, 0.5], ["O", "4e", 0, 0, 0.2368], ["O", "8h", 0.2592, 0.2592, 0]], "relaxed_in": "r²SCAN+U (U = 2.3 eV on Co and 2.5 eV on Fe)", "before_relaxation": {"source": "a calculated one from the Materials Project", "space_group": "Cm", "cell": {"a": 9.603, "b": 5.48, "c": 9.615, "beta": 110.54}, "sites": [["Sr", "2a", 0, 0, 0], ["Sr", "2a", 0.2466, 0, 0.7475], ["Sr", "2a", 0.4937, 0, 0.501], ["Sr", "2a", 0.747, 0, 0.253], ["Co", "2a", 0.3754, 0, 0.1182], ["Co", "2a", 0.8699, 0, 0.6249], ["Fe", "2a", 0.1193, 0, 0.3775], ["Fe", "2a", 0.6219, 0, 0.8734], ["O", "2a", 0.2352, 0, 0.2543], ["O", "2a", 0.5035, 0, 0.0001], ["O", "2a", 0.7521, 0, 0.7516], ["O", "2a", 0.9945, 0, 0.5006], ["O", "4b", 0.253, 0.2432, 0.0053], ["O", "4b", 0.2534, 0.2554, 0.5098], ["O", "4b", 0.4913, 0.2387, 0.2497], ["O", "4b", 0.4966, 0.2585, 0.748]]}}, "values": {"formation_energy_eV_per_atom": -2.062, "energy_above_hull_meV_per_atom": 32, "band_gap_eV": 0.0, "states_at_fermi_level_per_eV_per_atom": 0.12, "unenhanced_sommerfeld_coefficient_mJ_per_K2_per_mol_of_atoms": 0.27, "density_g_per_cm3": 5.62, "volume_Å3_per_atom": 11.4, "magnetic_order": "ferromagnetic", "kind_of_order_is_decided_in_this_method": true, "net_moment_μB_per_formula_unit": 7.01, "dimensions_of_bonding": 3, "is_polar": false, "nearest_neighbours_Å": {"Co–O": 1.79, "Fe–O": 1.87, "Sr–O": 2.71}, "neighbours": {"Sr": "12 O (8 at 2.71 and 4 at 2.75 Å) [SrO₁₂ cuboctahedron]", "Co": "6 O (2 at 1.79 and 4 at 2.01 Å, the nearest two 180° apart) [CoO₆ octahedron, uneven bonds]", "Fe": "6 O (4 at 1.87 and 2 at 1.99 Å) [FeO₆ octahedron]", "O1": "1 Co at 1.79 Å, 1 Fe at 1.99 Å (Co–O–Fe 180°) and 4 Sr at 2.75 Å", "O2": "1 Fe at 1.87 Å, 1 Co at 2.01 Å (Fe–O–Co 180°) and 4 Sr at 2.71 Å"}, "shortest_distances_of_other_pairs_Å": {"Sr–Co": 3.33, "Sr–Fe": 3.33, "Sr–Sr": 3.78, "Co–Fe": 3.78}, "lowest_mixture_of_other_formulas": [{"formula": "Sr4Fe3O10", "space_group": "I4/mmm", "share_of_atoms": 0.567, "formation_energy_eV_per_atom": -2.356, "structure_is_from": "Alexandria"}, {"formula": "SrCo3O6", "space_group": "C2", "share_of_atoms": 0.333, "formation_energy_eV_per_atom": -1.619, "structure_is_by_analogy": true}, {"formula": "SrO2", "space_group": "C2/c", "share_of_atoms": 0.1, "formation_energy_eV_per_atom": -2.196, "structure_is_from": "OQMD"}], "energy_above_that_mixture_meV_per_atom": 32}, "measured": ["Measured on SrFe0.5Co0.5O3 (alloy, Pm-3m): saturation moment per atom 0.6 μB.", "Measured on SrFe0.5Co0.5O3 (alloy, Pm-3m): saturation moment per atom 0.604 μB."], "notes_on_the_results": {"notes": ["The crystal's relaxation began in space group Cm with 20 atoms in the primitive cell, and ended within 0.03 Å of the higher symmetry of space group I4/mmm.", "Through its 12 O, Sr shares faces with 6 Sr, 4 Co and 4 Fe, and corners with 12 Sr. Through its 6 O, Co shares faces with 8 Sr, and corners with 6 Fe. Through its 6 O, Fe shares faces with 8 Sr, and corners with 6 Co.", "The SrO₂ in the mixture lies 9 meV per atom below a measured form, which is in space group I4/mmm (COD 1010114).", "Another structure of this formula, one from the Materials Project in space group Fm-3m, lies 11 meV per atom above the crystal.", "Occupations of the d shells' natural orbitals, out of 1 for each spin, with U = 2.3 eV on Co and 2.5 eV on Fe: Co, majority 1.00 × 3, 0.94, 0.85 and minority 0.99, 0.38, 0.29 × 2, 0.21; Fe, majority 1.00 × 3, 0.88, 0.78 and minority 0.34, 0.26, 0.20 × 3.", "The electrons with a U may settle in several states, and this is the lowest that a search found in this cell. The orbitals with a U have less symmetry than the starting structure, and the atoms were free to follow.", "It has no gap, as the valence and conduction bands overlap, by at least 0.58 eV.", "The crystal comes out as a metal with its U, which suits insulators: a U favours moments, and an order of charges or orbitals that would open a gap can be missed."]}, "run_times": {"relaxation_and_ground_state": ["The learned potential PET-OMat, first guess at the structure, which DFT may not use (20 atoms): 14 s on 4 vCPUs (AMD EPYC).", "r²SCAN+U single point, 8 runs (20 atoms): from 17 s (108 k-points, light settings) to 70 s (50 k-points, spin-polarised) on 4 vCPUs (AMD EPYC), summing to 6.8 min.", "r²SCAN+U single point, 44 runs: from 12 s (20 atoms, 108 k-points, light settings) to 4.0 min (80 atoms, 48 k-points, spin-polarised, light settings) on 16 vCPUs, summing to 37 min.", "r²SCAN+U search for the lowest filling of the orbitals, 2 runs (20 atoms, spin-polarised, light settings): 2.7 min (12 k-points) and 14 min (15 k-points) on 4 vCPUs (AMD EPYC).", "r²SCAN+U search for the lowest filling of the orbitals (80 atoms, 4 k-points, spin-polarised, light settings): 78 s on 16 vCPUs (AMD EPYC).", "r²SCAN+U relaxation, 18 runs (spin-polarised): from 68 s (20 atoms, 196 k-points, 6 steps) to 11 min (80 atoms, 48 k-points, 11 steps) on 16 vCPUs (AMD EPYC), summing to 88 min.", "r²SCAN+U relaxation, 2 runs (80 atoms, 128 k-points, spin-polarised, 5 steps): 6.2 to 11 min each on 32 vCPUs (AMD EPYC).", "r²SCAN+U single point with band energies, 5 runs (10 atoms, 9×9×9 k-mesh, spin-polarised): from 30 s (bands at 21 k-points) to 49 s (bands at 90 k-points) on 16 vCPUs (AMD EPYC), summing to 3.4 min.", "Together these used 45 vCPU-hours."]}}